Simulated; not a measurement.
{"formula": "Na3PtGa3O8", "space_group": "R-3m", "property": "relaxed structure and formation energy", "method": {"name": "r²SCAN", "program": "dft", "known_error": "On oxides and halides in our tests, it missed measured formation enthalpies by 0.07 eV per atom and volumes by 1% on average. Its competing phases and elements may have used any of our builds. Put on one zero, their energies agreed within 0.13 meV per atom in nine of ten, but about one magnetic run in fifty ended in another state."}, "notes": ["A learned potential took the relaxation's first steps, and DFT finished it. No distortion of lower symmetry was looked for, except any that an order of spins or orbitals brings, so the crystal may be unstable against one.", "The values with spin–orbit coupling rest on a further run, with no atom moved. All the others leave it out.", "The hull is built from a list of measured and predicted phases of these elements, in the same method. Most of those were relaxed by a learned potential and then loosely by DFT, which in a few left the potential's cell as it was.", "In our tests the cohesive energies of 22 transition metals missed by 0.4 eV per atom on average, and a compound carries its elements' errors in proportion.", "A label such as O1 counts that element's sites, in the structure's order.", "The formation energy is relative to bcc Na, fcc Pt, α-Ga and O₂ molecules.", "Our list of phases has no other structure of this formula, so none was compared.", "In our tests on compounds of Rh, Ir, Pd, Pt or Au with oxygen or a halogen, the gap in r²SCAN was typically 30 to 50% narrower than HSE06's, which may itself be too wide.", "With spin–orbit coupling a gap in r²SCAN is usually too narrow, so it needn't be nearer the real one than the gap without."], "structure": {"cell": {"a": 5.996, "c": 16.063}, "sites": [["Na", "9d", 0.5, 0, 0.5], ["Pt", "3a", 0, 0, 0], ["Ga", "9e", 0.5, 0, 0], ["O", "6c", 0, 0, 0.2672], ["O", "18h", 0.1657, 0.8343, 0.6029]], "relaxed_in": "r²SCAN", "before_relaxation": {"source": "a calculated one from the Alexandria database", "space_group": "R-3m", "cell": {"a": 6.09, "c": 16.351}, "sites": [["Na", "9d", 0.5, 0, 0.5], ["Pt", "3a", 0, 0, 0], ["Ga", "9e", 0.5, 0, 0], ["O", "6c", 0, 0, 0.2671], ["O", "18h", 0.1661, 0.8339, 0.6032]]}}, "values": {"formation_energy_eV_per_atom": -1.801, "energy_above_hull_meV_per_atom": 0, "cohesive_energy_eV_per_atom": 4.48, "band_gap_eV": 3.05, "gap_is_direct": false, "least_direct_gap_eV": 3.2, "density_g_per_cm3": 5.99, "volume_Å3_per_atom": 11.11, "magnetic_order": "none", "formation_energy_with_spin_orbit_eV_per_atom": -1.806, "band_gap_with_spin_orbit_eV": 2.92, "least_direct_gap_with_spin_orbit_eV": 3.01, "dimensions_of_bonding": 3, "is_polar": false, "nearest_neighbours_Å": {"Ga–O": 2.01, "Pt–O": 2.02, "Na–O": 2.37}, "neighbours": {"Na": "6 O (2 at 2.37 and 4 at 2.40 Å) [NaO₆ octahedron, angles 78 to 102°]", "Pt": "6 O at 2.02 Å [PtO₆ octahedron, angles 83 to 97°]", "Ga": "6 O (4 at 2.01 and 2 at 2.03 Å) [GaO₆ octahedron, angles 84 to 96°]", "O1": "3 Ga at 2.03 Å and 3 Na at 2.37 Å", "O2": "2 Ga at 2.01 Å, 1 Pt at 2.02 Å and 2 Na at 2.40 Å"}, "shortest_distances_of_other_pairs_Å": {"Na–Na": 3.0, "Pt–Ga": 3.0, "Ga–Ga": 3.0, "Na–Pt": 3.19, "Na–Ga": 3.19}, "lowest_mixture_of_other_formulas": [{"formula": "NaGaO2", "space_group": "Pna2_1", "share_of_atoms": 0.533, "formation_energy_eV_per_atom": -2.06, "structure_is_from": "the Materials Project"}, {"formula": "NaPtGaO4", "space_group": "Imma", "share_of_atoms": 0.467, "formation_energy_eV_per_atom": -1.48, "structure_is_from": "Alexandria"}], "energy_above_that_mixture_meV_per_atom": -12}, "notes_on_the_results": {"notes": ["Through its 6 O, Na shares edges with 4 Na, 2 Pt and 4 Ga, and corners with 6 Ga. Through its 6 O, Pt shares edges with 6 Na and 6 Ga. Through its 6 O, Ga shares edges with 4 Na, 2 Pt and 4 Ga, and corners with 6 Na.", "The relaxed crystal is itself among the listed phases, one from Alexandria.", "No moments survive from a start with parallel spins.", "The band gap is indirect, from Γ to the zone-boundary point k = (0, 0.5, 1). The least direct gap lies at the zone-boundary point k = (0, 0.5, 1). Here k is in the reciprocal axes of the conventional cell."]}, "run_times": {"relaxation_and_ground_state": ["The learned potential PET-MAD, first guess at the structure, which DFT may not use (15 atoms): 11 s on 4 vCPUs (AMD EPYC).", "r²SCAN single point, 3 runs (15 atoms): from 12 s (50 k-points) to 19 s (245 k-points) on 4 vCPUs (Intel Xeon), summing to 49 s.", "r²SCAN relaxation (15 atoms, 4×4×4 k-mesh, 6 steps): 22 s on 4 vCPUs (Intel Xeon).", "r²SCAN single point with band energies, 2 runs (15 atoms, 4×4×4 k-mesh): 17 s (bands at 20 k-points) and 18 s (bands at 61 k-points) on 4 vCPUs (Intel Xeon).", "r²SCAN+SOC single point with band energies, 2 runs (15 atoms, 50 k-points): 6 s (bands at 9 k-points) and 17 s (with a search for the band edges over many further k-points) on 16 vCPUs (Intel Xeon).", "Together these used 14 vCPU-minutes."]}}